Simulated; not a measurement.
{"property": "hyperfine couplings of a paramagnetic defect, as ESR and ENDOR would see them", "host": "polar orthorhombic HfO₂", "formula": "HfO2", "defect": "C on a site of O next to Mg on a site of Hf", "symbol": "C_O–Mg_Hf", "charge": -1, "spin_S": "1/2", "lies_on": "site 1 of O's 2 kinds (3 Hf at a mean 2.10 Å in the crystal)", "method": "Every coupling is calculated by DFT, and not measured, in the plane-wave PAW program VASP 6.6.1 (a patched build), with the tensors as in Szász, Hornos, Marsman and Gali (Phys. Rev. B 88, 075202). Each is under its method's name: the screened hybrid HSE06; DD-PBE0, an unscreened hybrid with a share of 1/ε∞ = 0.212 of exact exchange (with ε∞ from r²SCAN in our DFT code); the meta-GGA r²SCAN; or the GGA PBEsol. With less exact exchange a trapped carrier tends to spread further. The cell has 144 sites, on r²SCAN's lattice from our DFT code, with the Γ point alone, a cutoff of 405 eV and the PAW files C, Hf_sv, Mg_pv and O. The starting structure and the spin came from an earlier search over sites, shapes and spins, in r²SCAN and HSE06 in our DFT code. HSE06 relaxed it at that spin, aiming at forces under 0.05 eV/Å. Each method was then made self-consistent at that one structure and spin, from HSE06's orbitals. The contact term includes VASP's perturbative term for the core's polarisation at C and O, which VASP finds with a GGA's potential in every method. It leaves out the frozen core's polarisation at Hf and Mg. No quadrupole coupling is given for Hf, as the field gradient there depends too much on the PAW file or on spin–orbit coupling. The calculation is scalar-relativistic, with no spin–orbit coupling, and so has no g shift and no orbital term. It has no vibrations either. Nuclear spins, moments and abundances are from EasySpin's table, after Stone (IAEA INDC(NDS)-0658 and 0650).", "lab_check": "For nuclei other than transition-metal guests' own, the method passed its check against 73 measured couplings of 45 centres: HSE06's median error in a coupling's size was 7%, with 65 within 30%. DD-PBE0's was 7%, r²SCAN's 10% and PBEsol's 19%. HSE06's median error in 16 measured quadrupole couplings' sizes was 8%, and 58 of 71 centres had the point group of their source's model. Signs weren't checked, and many of the measured values were read from abstracts or from others' tables. Another 8 measured centres have no finished calculation.", "known_error": "In tests in HSE06 on a few centres, the largest coupling of the atom with the most spin changed by up to 7% in a cell twice as large (5 centres, in SiC, AlN, Si₃N₄ and HfO₂), by up to 3% with a higher cutoff and finer grids (9 centres), and by under 1% when relaxed further (10). In the first two of those tests, weaker couplings changed by up to 11% and 6%. All of those were at the Γ point. For five more centres in smaller cells of InGaZnO₄, In₂O₃ and ZnO, three of them at a mean-value point, the higher cutoff and finer grids changed none by over 4%. In narrower gaps the spin reaches further, and the errors are larger: for Se⁺ in Si, in PBEsol, 512 sites on a mesh changed the nearest Si's coupling by about 20%, and a weaker one by over a factor of two. Each PAW file was tested on a few small radicals or free ions, against all-electron X2C in PySCF in the same functional, with the coupling's operator by our own code. Each isotope below has VASP's error in a for the worst test with s-like spin, and for the worst with pure p or d spin, whose a comes from polarisation alone, where there was such a test. Those errors are percentages of the all-electron HSE06 value, and a positive one lies on the side away from zero. With p or d spin, much of r²SCAN's and PBEsol's difference from HSE06 in a is this error in the core's treatment, so b and the atoms' spins compare the functionals more fairly. The field gradients weren't tested in that way. Quadrupole couplings of B, Zn, Ga, Ge and In may be somewhat off. Searching 61 defects again, with three times the random moves, found a lower state at 7 of their 183 stable charges (4%).", "definitions": "Couplings are for H = S·A·I, with the state's whole spin S, and include the sign of the isotope's magnetic moment. The isotropic part a is the contact term. The axial part b is half of the dipolar principal value of largest size, so an axial tensor has a + 2b along its axis and a − b across it. At g = 2, 28.0 MHz splits a line by 1 mT. Vzz is the electric field gradient's principal value of largest size, and η is |Vxx − Vyy|/|Vzz|. In the methods other than HSE06, b and Vzz are from the principal values whose axes lie nearest to HSE06's. An atom's spin is the net spin, in electrons, of all the space that is nearer to it than to any other atom, so a vacancy's is shared among its neighbours. The parts by angular momentum are those within its PAW sphere, which misses much of a diffuse orbital and can take in some of a neighbour's. Places are in Å from the defect's middle. They and the axes are in the Cartesian frame of the primitive cell below. A small v is a vacancy.", "notes": ["In the search for starts this host's cell held electrons even around isovalent Zr, so a weakly held electron may be partly the host's own."], "structure_in_HSE06": {"in_words": "One C lies 0.61 Å from a 3-fold site of O, with 1 O at 1.42 Å, 3 Hf at 2.18 to 2.63 Å and 1 Mg at 2.31 Å. One Mg lies 0.32 Å from a 7-fold site of Hf, with 6 O at 1.96 to 2.39 Å and 1 C at 2.31 Å. Those two atoms are 2.31 Å apart. Of the host's other atoms, these have drawn apart: Hf–O from 2.14 to 3.04 Å.", "atoms_as_element_x_y_z_spin": ["C 0.65 -0.77 -0.55 0.64", "Mg -0.65 0.77 0.55 0.02", "O -0.76 -0.92 -0.52 0.10", "O -2.08 1.58 1.63 0.00", "O 0.62 1.97 1.64 0.00", "Hf 2.03 -2.19 0.36 0.05", "O 0.48 1.92 -0.95 0.04", "O -0.11 -0.41 2.35 0.00", "Hf 1.56 0.52 -2.21 0.01", "O -2.27 1.62 -0.99 0.00", "O 0.40 -3.27 -0.97 0.04", "Hf -0.84 -2.12 -2.26 0.02", "O -0.06 -0.48 -3.14 0.01"]}, "spin_on_all_atoms_by_element": {"HSE06": {"C": 0.64, "Hf": 0.09, "Mg": 0.02, "O": 0.25}, "DD-PBE0": {"C": 0.63, "Hf": 0.09, "Mg": 0.02, "O": 0.25}, "r²SCAN": {"C": 0.63, "Hf": 0.09, "Mg": 0.02, "O": 0.26}, "PBEsol": {"C": 0.58, "Hf": 0.12, "Mg": 0.02, "O": 0.28}}, "isotopes": {"¹³C": {"I": "1/2", "γ/2π_MHz/T": 10.708, "natural_abundance_percent": 1.07, "tests_on_radicals": {"with s-like spin": {"all_electron_a_in_HSE06_MHz": 288, "VASP's_error_percent": {"HSE06": 1, "r²SCAN": 9, "PBEsol": 5}}, "with pure p spin": {"all_electron_a_in_HSE06_MHz": 83.2, "VASP's_error_percent": {"HSE06": 5, "r²SCAN": 40, "PBEsol": 19}}, "VASP's_error_in_b_in_HSE06_percent": 3}}, "²⁵Mg": {"I": "5/2", "γ/2π_MHz/T": -2.608, "Q_barn": 0.199, "natural_abundance_percent": 10.0, "tests_on_radicals": {"with s-like spin": {"all_electron_a_in_HSE06_MHz": -177, "VASP's_error_percent": {"HSE06": 0, "r²SCAN": -6, "PBEsol": 0}}, "VASP's_error_in_b_in_HSE06_percent": 1}}, "¹⁷⁷Hf": {"I": "7/2", "γ/2π_MHz/T": 1.728, "Q_barn": 3.37, "natural_abundance_percent": 18.6, "tests_on_radicals": {"with pure d spin": "none", "with s-like spin": {"all_electron_a_in_HSE06_MHz": 511, "VASP's_error_percent": {"HSE06": 10, "r²SCAN": 10, "PBEsol": 12}}, "VASP's_error_in_b_in_HSE06_percent": -7}}, "¹⁷O": {"I": "5/2", "γ/2π_MHz/T": -5.774, "Q_barn": -0.0256, "natural_abundance_percent": 0.038, "tests_on_radicals": {"with s-like spin": {"all_electron_a_in_HSE06_MHz": -275, "VASP's_error_percent": {"HSE06": 3, "r²SCAN": 15, "PBEsol": 6}}, "with pure p spin": {"all_electron_a_in_HSE06_MHz": -58.8, "VASP's_error_percent": {"HSE06": 5, "r²SCAN": 69, "PBEsol": 19}}, "VASP's_error_in_b_in_HSE06_percent": 2}}}, "about_the_shells": "No symmetry was imposed on the runs. The approximate point group has those of the crystal's operations that keep the nearby atoms within 0.07 Å (0.2 Å in a flexible network, if its bonds match), and the main spins and their couplings within 15%, in HSE06 or on a mesh if one was run. Spins and tensors are averaged over it, since the supercell and its k-point often have less symmetry than the defect. Where they split like nuclei by more than that, the group found is too low. A shell is the nuclei of one element that lie about as far from the defect's middle and whose principal values match within about 5% of the largest, by symmetry or by chance. Its values are their mean, and its place, neighbours and axis are those of one of them. Only the defect's own atoms, those with the most spin and the most strongly coupled are given, and none that lies nearly as close to the defect's image in the next cell. The values are for one frozen structure, whose spin can be gathered on fewer atoms than ESR finds. A real centre that hops or tunnels between like distortions shows their average, and one on another of the host's sites may differ.", "approximate_point_group": "C1", "shells": [{"nucleus": "¹³C", "count": 1, "role": "the defect's own and the one with the most spin in HSE06", "place_Å": "0.65 -0.77 -0.55", "neighbours": "1 O at 1.42 Å, 3 Hf at 2.18 to 2.63 Å and 1 Mg at 2.31 Å", "spin_on_each_atom": {"HSE06": 0.636, "DD-PBE0": 0.631, "r²SCAN": 0.633, "PBEsol": 0.579}, "spin_in_its_sphere_in_HSE06": {"s": 0.019, "p": 0.32}, "isotropic_a_MHz": {"HSE06": 52.9, "DD-PBE0": 50.3, "r²SCAN": 110, "PBEsol": 40.0}, "core's_part_of_a_in_HSE06_MHz": -67.9, "axial_b_MHz": {"HSE06": 59.5, "DD-PBE0": 59.1, "r²SCAN": 62.0, "PBEsol": 54.0}, "principal_values_in_HSE06_MHz": [172, -9.46, -3.63], "axis_of_b_in_HSE06": "-0.10 0.96 0.26"}, {"nucleus": "²⁵Mg", "count": 1, "role": "the defect's own", "place_Å": "-0.65 0.77 0.55", "from_the_nearest_atom_with_the_most_spin_Å": 2.31, "neighbours": "6 O at 1.96 to 2.39 Å and 1 C at 2.31 Å", "spin_on_each_atom": {"HSE06": 0.023, "DD-PBE0": 0.022, "r²SCAN": 0.021, "PBEsol": 0.02}, "spin_in_its_sphere_in_HSE06": {"s": -0.001, "p": 0.002, "d": 0.003}, "isotropic_a_MHz": {"HSE06": 2.48, "DD-PBE0": 2.39, "r²SCAN": 2.3, "PBEsol": 1.39}, "axial_b_MHz": {"HSE06": -0.69, "DD-PBE0": -0.68, "r²SCAN": -0.67, "PBEsol": -0.54}, "principal_values_in_HSE06_MHz": [3.3, 3.04, 1.1], "axis_of_b_in_HSE06": "0.95 -0.26 -0.16", "quadrupole_coupling_eQVzz/h_MHz": {"HSE06": -9.51, "DD-PBE0": -9.41, "r²SCAN": -9.72, "PBEsol": -8.71}, "η_in_HSE06": 0.79}, {"nucleus": "¹⁷⁷Hf", "count": 1, "place_Å": "2.03 -2.19 0.36", "from_the_nearest_atom_with_the_most_spin_Å": 2.18, "neighbours": "6 O at 2.10 to 2.36 Å and 1 C at 2.18 Å", "spin_on_each_atom": {"HSE06": 0.045, "DD-PBE0": 0.046, "r²SCAN": 0.045, "PBEsol": 0.055}, "spin_in_its_sphere_in_HSE06": {"s": 0.002, "p": 0.004, "d": 0.036}, "isotropic_a_MHz": {"HSE06": 65.4, "DD-PBE0": 67.8, "r²SCAN": 68.0, "PBEsol": 89.9}, "axial_b_MHz": {"HSE06": 7.31, "DD-PBE0": 7.46, "r²SCAN": 7.52, "PBEsol": 8.81}, "principal_values_in_HSE06_MHz": [80.0, 59.6, 56.5], "axis_of_b_in_HSE06": "0.56 -0.41 0.72"}, {"nucleus": "¹⁷O", "count": 1, "place_Å": "-0.76 -0.92 -0.52", "from_the_nearest_atom_with_the_most_spin_Å": 1.42, "neighbours": "1 C at 1.42 Å, 1 Mg at 2.00 Å and 1 Hf at 2.11 Å", "spin_on_each_atom": {"HSE06": 0.103, "DD-PBE0": 0.104, "r²SCAN": 0.105, "PBEsol": 0.117}, "spin_in_its_sphere_in_HSE06": {"s": 0.002, "p": 0.075}, "isotropic_a_MHz": {"HSE06": -15.3, "DD-PBE0": -14.2, "r²SCAN": -25.7, "PBEsol": -7.85}, "core's_part_of_a_in_HSE06_MHz": 13.8, "axial_b_MHz": {"HSE06": -18.1, "DD-PBE0": -18.2, "r²SCAN": -17.2, "PBEsol": -19.3}, "principal_values_in_HSE06_MHz": [-51.5, 3.97, 1.64], "axis_of_b_in_HSE06": "-0.12 0.98 0.16", "quadrupole_coupling_eQVzz/h_MHz": {"HSE06": -8.01, "DD-PBE0": -7.95, "r²SCAN": -7.98, "PBEsol": -7.31}, "η_in_HSE06": 0.75}, {"nucleus": "¹⁷O", "count": 1, "place_Å": "0.40 -3.27 -0.97", "from_the_nearest_atom_with_the_most_spin_Å": 2.54, "neighbours": "4 Hf at 2.07 to 2.36 Å", "spin_on_each_atom": {"HSE06": 0.043, "DD-PBE0": 0.043, "r²SCAN": 0.043, "PBEsol": 0.043}, "spin_in_its_sphere_in_HSE06": {"s": 0.003, "p": 0.025}, "isotropic_a_MHz": {"HSE06": -26.8, "DD-PBE0": -26.3, "r²SCAN": -29.0, "PBEsol": -21.7}, "core's_part_of_a_in_HSE06_MHz": 3.92, "axial_b_MHz": {"HSE06": -5.53, "DD-PBE0": -5.53, "r²SCAN": -5.69, "PBEsol": -5.28}, "principal_values_in_HSE06_MHz": [-37.9, -21.4, -21.2], "axis_of_b_in_HSE06": "0.38 0.92 -0.07", "quadrupole_coupling_eQVzz/h_MHz": {"HSE06": -1.25, "DD-PBE0": -1.26, "r²SCAN": -1.29, "PBEsol": -1.3}, "η_in_HSE06": 0.42}, {"nucleus": "¹⁷O", "count": 1, "place_Å": "0.48 1.92 -0.95", "from_the_nearest_atom_with_the_most_spin_Å": 2.73, "neighbours": "3 Hf at 2.09 to 2.18 Å and 1 Mg at 2.20 Å", "spin_on_each_atom": {"HSE06": 0.043, "DD-PBE0": 0.043, "r²SCAN": 0.044, "PBEsol": 0.049}, "spin_in_its_sphere_in_HSE06": {"s": 0.003, "p": 0.029}, "isotropic_a_MHz": {"HSE06": -23.3, "DD-PBE0": -22.9, "r²SCAN": -25.9, "PBEsol": -20.8}, "core's_part_of_a_in_HSE06_MHz": 4.66, "axial_b_MHz": {"HSE06": -6.11, "DD-PBE0": -6.16, "r²SCAN": -6.57, "PBEsol": -6.67}, "principal_values_in_HSE06_MHz": [-35.5, -17.2, -17.2], "axis_of_b_in_HSE06": "-0.07 0.94 -0.33", "quadrupole_coupling_eQVzz/h_MHz": {"HSE06": 1.48, "DD-PBE0": 1.47, "r²SCAN": 1.48, "PBEsol": 1.43}, "η_in_HSE06": 0.73}, {"nucleus": "¹⁷⁷Hf", "count": 1, "place_Å": "1.56 0.52 -2.21", "from_the_nearest_atom_with_the_most_spin_Å": 2.29, "neighbours": "6 O at 2.07 to 2.40 Å and 1 C at 2.29 Å", "spin_on_each_atom": {"HSE06": 0.013, "DD-PBE0": 0.014, "r²SCAN": 0.014, "PBEsol": 0.026}, "spin_in_its_sphere_in_HSE06": {"d": 0.008}, "isotropic_a_MHz": {"HSE06": 7.82, "DD-PBE0": 10.3, "r²SCAN": 9.82, "PBEsol": 34.8}, "axial_b_MHz": {"HSE06": 1.37, "DD-PBE0": 1.44, "r²SCAN": 1.44, "PBEsol": 2.3}, "principal_values_in_HSE06_MHz": [10.5, 6.99, 5.91], "axis_of_b_in_HSE06": "-0.56 -0.26 0.79"}, {"nucleus": "¹⁷O", "count": 1, "place_Å": "2.57 -1.11 -2.98", "from_the_nearest_atom_with_the_most_spin_Å": 3.11, "neighbours": "3 Hf at 2.07 to 2.13 Å", "spin_on_each_atom": {"HSE06": 0.013, "DD-PBE0": 0.013, "r²SCAN": 0.013, "PBEsol": 0.013}, "spin_in_its_sphere_in_HSE06": {"s": 0.001, "p": 0.009}, "isotropic_a_MHz": {"HSE06": -5.14, "DD-PBE0": -5.03, "r²SCAN": -5.42, "PBEsol": -4.12}, "core's_part_of_a_in_HSE06_MHz": 1.54, "axial_b_MHz": {"HSE06": -2.1, "DD-PBE0": -2.11, "r²SCAN": -2.16, "PBEsol": -2.08}, "principal_values_in_HSE06_MHz": [-9.34, -3.06, -3.03], "axis_of_b_in_HSE06": "-0.55 -0.23 0.80", "quadrupole_coupling_eQVzz/h_MHz": {"HSE06": 1.72, "DD-PBE0": 1.68, "r²SCAN": 1.59, "PBEsol": 1.45}, "η_in_HSE06": 0.54}], "agreement_between_methods": {"about": "Each is against HSE06. The overlap is 1 − Σ|s − s′|/Σ(|s| + |s′|) over all atoms, and is 1 where their spins are the same. The counts and the mean are over the shells above that have a principal value of 5 MHz or more in HSE06, and the mean is of the changes' sizes, in the principal value whose axis lies nearest to that of HSE06's largest. DD-PBE0 has nearly HSE06's share of exact exchange in this host, so their agreement is little test.", "DD-PBE0": {"overlap_of_the_atoms'_spins": 0.99, "shells_with_the_same_sign_of_a": "7 of 7", "same_strongest_shell": true, "mean_change_in_the_largest_principal_value_percent": 5}, "r²SCAN": {"overlap_of_the_atoms'_spins": 0.99, "shells_with_the_same_sign_of_a": "7 of 7", "same_strongest_shell": true, "mean_change_in_the_largest_principal_value_percent": 14}, "PBEsol": {"overlap_of_the_atoms'_spins": 0.93, "shells_with_the_same_sign_of_a": "7 of 7", "same_strongest_shell": true, "mean_change_in_the_largest_principal_value_percent": 52}}, "host_crystal": {"space_group": "Pca2_1", "primitive_cell_Å": ["0.0000 5.0301 0.0000", "0.0000 0.0000 5.0588", "5.2461 0.0000 0.0000"], "supercell_matrix": [[-2, 1, -1], [1, -2, -1], [-1, -2, 1]], "nearest_image_Å": 12.4}, "run_times": ["a rough start in PBEsol or PBEsol+U, an HSE06 relaxation, and the couplings in HSE06 and then in the three other methods, in VASP (144 atoms): 11,587 s on 16 vCPUs (Intel Xeon)."]}